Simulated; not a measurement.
{"formula": "NaBiO3", "space_group": "R-3", "property": "an insulator's band gap by Slater's half-occupation idea, a semilocal stand-in for GW", "method": {"name": "the DFT-1/2 method, starting from the crystal as relaxed in r²SCAN", "program": "VASP 6.6.1; Quantum ESPRESSO 7.5 for the free atoms' tabulated potentials", "run_in": "PBEsol-1/2", "in_general": "Ferreira, Marques and Teles's method (2008) adds to PBEsol the change in an atom's potential on losing half an electron, cut off to give the widest gap. It is self-consistent, without spin–orbit coupling. Against Tran and Blaha's measured gaps (2017), ours average 0.3 eV too wide for 32 semiconductors (at worst 1.0), and too narrow for five wide-gap oxides (0.5), seven wide-gap halides (1.0), and copper(I) oxide and halides (0.9). Quantum ESPRESSO's atomic code gives that change in the potential, and VASP the levels. Our own scripts trim the change, add it to the PAW data, choose the shells and radii, and find the band edges.", "caveats": ["Its base functional and its rule for d shells were kept here partly because the alternatives overshot measured gaps further, and this crystal may have been among those compared."]}, "caution": "Some of these results are doubtful; see the notes after them.", "values": {"band_gap_in_PBEsol-1/2_in_eV": 2.52, "excess_of_the_least_direct_gap_over_the_band_gap_in_PBEsol-1/2_in_eV": 0.11}, "structure": {"cell": {"a": 5.586, "c": 15.893}, "sites": [["Na", "6c", 0, 0, 0.1388], ["Bi", "6c", 0, 0, 0.3433], ["O", "18f", 0.0169, 0.3869, 0.9254]], "relaxed_in": "r²SCAN", "starting_structure": "a measured one from the Crystallography Open Database"}, "notes_on_the_results": {"notes": ["Band gap in PBEsol-1/2, by VASP, on the structure that r²SCAN gave: 2.52 eV, indirect, from a point near k = (0.56, −0.36, 0.33) to Γ. The least direct gap is 2.63 eV, at Γ. Here k is in the reciprocal axes of the conventional cell.", "In plain PBEsol, the valence top's projection on the atoms' orbitals is 96% O p. Half an electron was taken from O 2p.", "The radius was scanned on a coarser k-mesh, where plain PBEsol gives a gap of 1.30 eV. With O 2p's potential cut off at 1.24, 1.45 and 1.70 Å, the gap is 2.30, 2.51 and 2.43 eV, so 1.50 Å was taken, at the peak of a curve through those.", "With the correction, the projection is 96% O p at the valence top, and 47% O p and 39% Bi s at the conduction bottom. Both edges have much O p in them. The correction lowers all of a shell's orbitals alike, so the method is unreliable for such a gap.", "Band gap in r²SCAN itself, by our DFT code in the ground state: 1.72 eV, indirect, from a point near k = (0.55, −0.37, 0.37) to Γ."], "on_the_method": {"caveats": ["With the correction, the projection is 96% O p at the valence top, and 47% O p and 39% Bi s at the conduction bottom. Both edges have much O p in them. The correction lowers all of a shell's orbitals alike, so the method is unreliable for such a gap."]}}, "run_times": {"this_calculation": ["VASP, PBEsol-1/2 ground state and band-edge search, with the coarser runs that choose the correction (10 atoms, 4×4×4 k-mesh): 95 s on 16 vCPUs (Intel Xeon)."]}}